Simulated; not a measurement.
{"formula": "Ti", "space_group": "P6/mmm", "property": "vacancy", "of": {"defect": "Ti vacancy", "site": ["Ti", "2d", "1/3", "2/3", 0.5], "charge": 0}, "method": {"name": "r²SCAN supercell, relaxed in a fixed cell", "program": "dft", "known_error": "In 25 pure metals the vacancy's energy was 0.3 eV from the measured one on average and up to 1.1 eV off; no alloy or metallic compound was checked, and of magnetic compounds only two oxides, whose O vacancies were 0.3 and 0.9 eV too high."}, "notes": ["It is in a ferrimagnetic supercell of 48 atoms that repeats every 9.7 Å.", "An element's sites are numbered in the order in which the structure lists them."], "caution": "The crystal's structure or ground state is in some doubt; see the notes after the results.", "structure": {"cell": {"a": 4.604, "c": 2.802}, "sites": [["Ti", "1a", 0, 0, 0], ["Ti", "2d", "1/3", "2/3", 0.5]], "relaxed_in": "r²SCAN", "starting_structure": "a calculated one from the Materials Project"}, "values": {"formation_energy_with_its_atom_put_in_its_element_eV": 1.88, "the_same_with_no_atom_moved_eV": 2.36, "element_as": "ω-Ti (space group P6/mmm, lower in r²SCAN than its usual form)", "change_of_net_moment_muB": 0.7}, "measured": ["Measured on Ti (P63/mmc): vacancy formation energy 1.27 eV."], "ground_state": {"method": "r²SCAN", "program": "dft", "energy_above_hull_meV_per_atom": 0, "magnetic_order": "ferrimagnetic", "kind_of_order_is_decided_in_this_method": false}, "notes_on_the_results": {"notes": ["Of the sites that DFT relaxed, the cheapest is Ti2.", "Relaxing moves the nearest atoms: 11 Ti by between 0.61 Å inwards and 0.04 Å outwards. The distances that shorten by 0.4 Å or more, to under 3.6 Å, are 6 Ti–Ti from 3.86 to 3.40 Å.", "A learned potential (PET-OMat) gave DFT its first guess. It also pushed the atoms around this vacancy to look for other minima, and the lowest that it reached in that way led DFT to a higher form. From the undistorted crystal, DFT reached the same energy. Also relaxed: Ti2 from a pushed guess, 0.21 eV higher (its largest move is Ti's 1.29 Å and its shortest new contact is Ti–Ti at 2.94 Å). A further site was relaxed only with that potential, which puts Ti1 higher, though it can misrank them.", "The remaining notes are on the crystal's structure and ground state.", "The magnetic order is undecided, since the lowest states are too close to rank with confidence. DFT often gives a metal weak moments that the real one lacks, so this one's may not be real."]}, "run_times": {"this_property": ["The learned potential PET-OMat, relaxations of a supercell with a vacancy (47 atoms, 2 defect positions): 26 s on 16 vCPUs (Intel Xeon).", "r²SCAN relaxation in a fixed cell, 4 runs (3×3×3 k-mesh, spin-polarised): from 2.1 min (47 atoms, 5 steps) to 5.1 min (47 atoms, 11 steps) on 16 vCPUs (AMD EPYC), summing to 12 min.", "r²SCAN single point, 3 runs (spin-polarised): from 35 s (3 atoms, 3,072 k-points) to 4.3 min (47 atoms, 192 k-points) on 16 vCPUs (AMD EPYC), summing to 7.2 min.", "r²SCAN single point (3 atoms, 432 k-points, spin-polarised): 8 s on 4 vCPUs (AMD EPYC).", "Together these used 5.2 vCPU-hours.", "Its runs, timed or not, include those on the perfect crystal, but not any shared ones behind its element's energy."]}}